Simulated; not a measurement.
{"material": "amorphous TeO₂", "defect": "W in place of Te", "method": "These results are calculated by density functional theory, in the hybrid HSE06 unless a key names another functional. The film is modelled by 6 periodic cells, with no surface, which were chosen from 8 for a low energy and a wide gap. First the learned potential PET-MAD-S 1.6 quenched them from the melt at about 50 K/ps, with springs to keep hot anions from pairing. r²SCAN then aged each by keeping whichever of over 100 local disturbances lowered it, and r²SCAN+rVV10 relaxed it to zero stress. Plain r²SCAN then relaxed its atoms once more. Each site is a random Te atom of a cell. The film only relaxes about the defect, and isn't melted or annealed with it, so an impurity that was there during growth may be bonded otherwise. Our plane-wave PAW DFT code relaxed each charge at fixed volume and spin, first in r²SCAN (500 eV) from distorted starts and from the neighbouring charges' structures, and then in HSE06 (450 eV) from the best of those, at Γ. Spin–orbit coupling and zero-point motion are left out. Charged cells have Kumagai and Oba's correction, and vertical levels that of Gake et al., both in our own code, with the film's dielectric constants from perturbation theory in r²SCAN, at Γ in one to three of its cells.", "known_error": "In our tests, mostly on vacancies, H and main-group guests in oxides and nitrides, a site's thermodynamic level in HSE06 moved by 0.05 eV in VASP at the same structures (root mean square), by 0.2 in a cell four times as large, and by 0.2 with 60% more starts, which moved a mean of six sites by 0.1. Most hardly moved, and a few by 1 eV or more. Those starts moved HSE06's vertical levels by 0.4 eV, and formation energies in both HSE06 and r²SCAN by 0.2, apart from two sites in Si₃N₄. Where we compared them, HSE06's gaps of such cells lay from about 1.5 eV under measured ones (SiO₂ and AlN) to about 1 over (Nb₂O₅), so whether a level near an edge is in a real film's gap isn't settled.", "check_against_measurements": "In HSE06, eleven vertical levels in amorphous oxides were 0.9 eV from measured absorption, photoemission and detrapping energies (root mean square), which misses our bar of 0.6, though an absorption also has the attraction that these leave out. The error in a change was 1.2 eV, against 2.1 for predicting none. HSE06's thermodynamic levels in two silicate glasses failed against redox potentials in melts: under 80% of pairs were in order, and changes were worse than predicting none. A melt compensates each charge and these cells don't, and the errors follow the defect's charge, by about 1 eV for each unit.", "definitions": "A level is the Fermi level at which two relaxed charges are equal in energy, whatever barrier lies between them. A vertical level keeps the atoms of its first charge, and has no attraction between electron and hole. Each method's edges are its own highest filled and lowest empty levels of the same cell with nothing added. They can be tail states, and they and the film's own traps can lie on the miscoordinated atoms that a fast quench leaves. U is the level at which a charge gains an electron less that at which it loses one. It is given only at sites where every carrier is on or beside the defect, and the spin on the W changes in both steps with no bond between anions made or broken, so its mean needn't be the difference of the mean levels. A carrier counts as spread if under about half of it lies in a sphere of 15 atoms' volume. So small a cell can't hold a shallow, hydrogen-like state. A state with no unpaired electron is spin-restricted. Each method has its own state of each charge, which is the lowest that it found, except that one with a spread carrier has to be 0.7 eV lower to count, and one with a carrier trapped elsewhere 0.5 eV. Charges that weren't tried can be lower, as the film itself can trap further carriers. A bond is any contact within 0.45 Å of the covalent radii's sum that no third atom bridges at over 80°. Formation energies have the Fermi level at the method's own valence edge, and exchange atoms with bcc W and trigonal Te. They leave out what the glass itself gained, where undoing the defect shows a gain. If the W held all the change, its formal valence would be the charge plus 4. An atom's spin or share is that in its Voronoi cell.", "charges_tried": ["+2", "+1", "0", "−1"], "site": "1 of 6", "place_angstrom": [2.41, 6.52, 4.06], "bonds_of_the_Te_that_was_there_in_r2scan": "O at 1.84, O at 1.94, O at 1.99 Å", "the_host_cells_atoms_by_number_of_bonds_in_r2scan": {"O": {"1": 5, "2": 60, "3": 3}, "Te": {"3": 7, "4": 22, "5": 5}}, "structure_before_relaxing_made_from_the_r2scan_host": {"lattice_angstrom": [[11.894, 0.206, -0.217], [0.2, 11.79, -0.19], [-0.205, -0.193, 11.288]], "positions_angstrom": {"O1": [2.21, 4.46, 8.85], "O2": [6.53, 3.97, 1.9], "O3": [2.12, 2.69, 11.15], "O4": [11.1, 4.99, 8.81], "O5": [1.44, 1.17, 5.72], "O6": [6.13, 6.05, 4.78], "O7": [7.76, 10.68, 8.8], "O8": [3.47, 2.15, 4.01], "O9": [0.58, 11.64, 7.72], "O10": [4.04, 11.65, 2.13], "O11": [8.65, 6.11, 3.17], "O12": [6.96, 3.27, 10.67], "O13": [4.02, 6.39, 2.99], "O14": [11.91, 0.46, 3.12], "O15": [9.44, 11.64, 6.74], "O16": [11.29, 5.14, 3.7], "O17": [0.77, 2.65, 7.85], "O18": [10.37, 1.85, 8.34], "O19": [0.16, 1.11, 0.31], "O20": [1.53, 3.84, 5.08], "O21": [10.09, 8.66, 6.51], "O22": [5.46, 8.02, -0.39], "O23": [8.98, 9.39, 4.26], "O24": [7.73, 1.47, 8.66], "O25": [0.63, 7.56, 5.93], "O26": [10.71, 2.7, 3.74], "O27": [9.39, 2.39, 10.83], "O28": [6.33, 3.64, 8.11], "O29": [0.35, 8.3, 0.06], "O30": [11.64, 10.17, 4.73], "O31": [12.02, 7.44, 8.4], "O32": [8.0, 5.2, 6.69], "O33": [4.45, 2.4, 1.49], "O34": [3.13, 10.97, 8.52], "O35": [6.31, 9.31, 4.56], "O36": [0.74, 5.66, 11.02], "O37": [1.7, 5.24, 2.71], "O38": [11.4, 3.94, 1.26], "O39": [2.45, 9.65, 5.96], "O40": [6.12, 10.71, 0.48], "O41": [1.03, 10.29, 10.0], "O42": [5.08, 10.09, 6.92], "O43": [4.25, 8.02, 4.93], "O44": [8.81, 5.07, 0.49], "O45": [7.54, 7.85, 6.52], "O46": [4.6, 9.09, 2.47], "O47": [10.01, 6.34, 5.62], "O48": [10.79, 3.91, 6.27], "O49": [5.95, 3.59, 5.44], "O50": [4.11, 0.69, 6.38], "O51": [7.52, 6.53, 9.45], "O52": [8.77, 10.65, 0.3], "O53": [3.41, 1.8, 8.74], "O54": [6.19, 1.81, 3.61], "O55": [4.81, 6.1, 9.04], "O56": [1.64, 10.48, 1.33], "O57": [2.61, 7.63, 10.27], "O58": [3.59, 5.32, 0.14], "O59": [3.02, 0.16, 11.17], "O60": [1.59, 7.94, 3.24], "O61": [7.55, 11.6, 4.53], "O62": [8.55, 2.24, 5.02], "O63": [9.66, 8.86, 9.7], "O64": [9.25, 0.77, 2.26], "O65": [7.17, 1.32, 0.73], "O66": [2.77, 7.43, 7.61], "O67": [7.71, 7.5, 0.85], "O68": [11.44, 9.77, 2.12], "Te69": [6.1, 5.13, 6.54], "Te70": [9.26, 6.58, 1.53], "Te71": [10.16, 0.87, 3.9], "Te72": [7.91, 9.32, 10.11], "Te73": [1.35, 8.66, 7.29], "Te74": [10.76, 8.46, 4.71], "Te75": [4.12, 7.83, 9.1], "Te76": [2.84, 1.34, 1.45], "Te77": [12.37, 4.76, 7.45], "Te78": [7.64, 11.56, 1.57], "Te79": [4.21, 9.98, 5.25], "Te80": [1.49, 0.18, 9.62], "Te81": [2.44, 6.72, 0.54], "Te82": [5.63, 7.49, 3.6], "Te83": [6.3, 6.21, 10.78], "Te84": [2.8, 2.44, 5.76], "Te85": [0.64, 3.61, 3.24], "Te86": [5.13, 3.34, 3.06], "Te87": [1.01, 10.26, 3.34], "Te88": [6.88, 1.57, 5.43], "Te89": [11.19, 6.9, 9.94], "Te90": [11.53, 1.53, 6.77], "Te91": [3.37, 3.54, 10.01], "Te92": [9.76, 4.54, 4.77], "Te93": [4.47, 0.24, 8.17], "Te94": [7.79, 9.93, 5.64], "Te95": [7.96, 3.34, 9.02], "Te96": [9.04, 7.0, 7.18], "Te97": [11.92, 10.37, 0.14], "Te98": [9.42, 11.98, 8.54], "Te99": [8.15, 3.11, 1.05], "Te100": [4.36, 10.14, 0.96], "Te101": [11.28, 2.83, 10.88], "W102": [2.41, 6.52, 4.06]}}, "gap_in_hse06_ev": 4.0, "gap_in_r2scan_ev": 3.18, "levels": [{"charges": "+2/+1", "above_valence_edge_in_hse06_ev": 3.1, "below_conduction_edge_in_hse06_ev": 0.91, "above_valence_edge_in_r2scan_ev": 2.64}, {"charges": "+1/0", "above_valence_edge_in_hse06_ev": 1.78, "below_conduction_edge_in_hse06_ev": 2.23, "above_valence_edge_in_r2scan_ev": 1.09, "notes_on_hse06": ["Here a carrier lies mainly on the film's atoms beyond the defect's first neighbours at charge 0, in a trap that the film has anyway or that the defect made."]}, {"charges": "0/−1", "above_valence_edge_in_hse06_ev": 3.22, "below_conduction_edge_in_hse06_ev": 0.78, "above_valence_edge_in_r2scan_ev": 2.7, "notes_on_hse06": ["Here a carrier lies mainly on the film's atoms beyond the defect's first neighbours at charge 0 and −1, in a trap that the film has anyway or that the defect made."]}, {"charges": "+2/0", "above_valence_edge_in_hse06_ev": 2.44, "below_conduction_edge_in_hse06_ev": 1.57, "above_valence_edge_in_r2scan_ev": 1.87, "notes_on_hse06": ["Here a carrier lies mainly on the film's atoms beyond the defect's first neighbours at charge 0, in a trap that the film has anyway or that the defect made."]}], "vertical_levels": [{"from_charge": "+1", "to_charge": "+2", "above_valence_edge_in_hse06_ev": 1.74, "below_conduction_edge_in_hse06_ev": 2.26}], "states_in_hse06": [{"charge": "+2", "unpaired_electrons": 0, "lowest_of_the_charges_tried_at_fermi_levels": "below 2.44 eV", "formation_energy_in_r2scan_ev": -6.91, "correction_included_in_hse06_ev": 0.0, "bonds_of_the_added_W": "O at 1.70, O at 1.87, O at 1.88, O at 1.89, O at 1.99 Å", "unpaired_electrons_tried_in_either_method": [0], "starts": {"HSE06": 1, "r²SCAN": 11}, "largest_force_ev_per_angstrom": 0.055, "relaxed_positions_of_atoms_that_moved_over_0.15_angstrom": {"O4": [11.19, 4.88, 8.98], "O5": [1.19, 1.81, 5.42], "O6": [6.86, 6.07, 4.91], "O7": [7.41, 10.87, 8.72], "O8": [3.4, 2.41, 3.93], "O9": [1.06, 11.8, 7.38], "O11": [8.41, 6.48, 2.99], "O13": [3.78, 6.27, 4.28], "O14": [11.87, 0.1, 3.36], "O15": [9.19, 11.67, 6.75], "O16": [11.13, 5.24, 3.3], "O18": [10.53, 1.5, 8.35], "O19": [0.15, 0.88, 0.37], "O20": [1.72, 4.49, 4.9], "O21": [9.85, 8.87, 6.44], "O22": [5.54, 7.92, -0.23], "O23": [9.6, 10.41, 4.5], "O24": [7.71, 1.71, 8.45], "O25": [1.31, 6.87, 5.82], "O26": [10.62, 2.61, 3.22], "O27": [9.41, 2.18, 10.76], "O28": [6.24, 3.78, 8.12], "O29": [0.25, 8.39, -0.18], "O30": [12.08, 9.51, 4.99], "O31": [12.18, 7.2, 8.31], "O32": [8.09, 4.79, 6.74], "O34": [3.32, 11.05, 8.46], "O35": [7.84, 8.78, 4.16], "O36": [0.73, 5.69, 11.19], "O37": [1.87, 5.35, 2.43], "O38": [11.48, 3.82, 0.95], "O39": [2.83, 9.25, 5.67], "O41": [1.11, 10.32, 9.81], "O42": [5.18, 10.5, 6.74], "O43": [5.44, 8.39, 5.17], "O44": [8.89, 4.89, 0.67], "O45": [7.45, 7.68, 7.26], "O46": [5.01, 9.27, 2.65], "O47": [9.83, 6.46, 5.76], "O49": [5.72, 3.76, 5.48], "O50": [3.78, 0.95, 6.25], "O51": [7.53, 5.72, 9.54], "O52": [8.65, 10.47, 0.03], "O53": [3.24, 1.77, 8.8], "O54": [6.06, 1.9, 3.65], "O55": [4.95, 6.09, 9.24], "O56": [1.4, 10.21, 1.34], "O57": [2.66, 7.48, 10.36], "O60": [1.58, 7.78, 3.34], "O61": [7.33, 11.69, 4.67], "O62": [8.38, 2.48, 5.08], "O63": [9.29, 8.87, 9.17], "O64": [9.37, 0.39, 2.06], "O66": [3.14, 7.33, 7.66], "O67": [7.94, 7.41, 0.44], "O68": [11.23, 9.39, 2.62], "Te69": [6.2, 5.22, 6.6], "Te71": [10.17, 0.82, 3.7], "Te72": [7.61, 9.36, 9.81], "Te73": [1.68, 8.31, 6.96], "Te74": [10.47, 8.69, 4.4], "Te75": [4.17, 7.8, 9.31], "Te78": [7.69, 11.38, 1.43], "Te79": [4.46, 9.98, 5.06], "Te80": [1.69, 0.3, 9.45], "Te81": [2.46, 6.61, 0.75], "Te82": [6.55, 7.5, 3.73], "Te83": [6.25, 6.03, 10.91], "Te84": [2.79, 2.71, 5.66], "Te85": [0.22, 3.59, 2.97], "Te87": [1.05, 9.82, 3.36], "Te88": [6.73, 1.82, 5.47], "Te92": [9.37, 4.71, 5.19], "Te93": [4.48, 0.42, 7.93], "Te94": [8.1, 10.31, 5.76], "Te95": [7.88, 3.68, 9.04], "Te96": [9.22, 7.37, 7.48], "Te97": [12.0, 10.5, -0.24], "Te98": [9.15, 12.15, 8.59], "Te99": [8.14, 2.96, 1.01], "Te100": [4.43, 10.08, 1.11], "Te101": [11.27, 2.5, 10.68], "W102": [2.08, 6.16, 4.13]}}, {"charge": "+1", "unpaired_electrons": 1, "carriers": "on or beside the defect", "formation_energy_in_r2scan_ev": -4.27, "correction_included_in_hse06_ev": 0.03, "bonds_of_the_added_W": "O at 1.70, O at 1.94, O at 1.98, O at 1.98, O at 2.02 Å", "atoms_with_most_spin": [{"atom": "W102", "spin": 0.69}], "other_minima": [{"uncorrected_energy_over_this_in_hse06_ev": -0.26, "unpaired_electrons": 1, "carriers": "some trapped elsewhere in the film"}], "unpaired_electrons_tried_in_either_method": [1], "starts": {"HSE06": 2, "r²SCAN": 13}, "largest_force_ev_per_angstrom": 0.047, "relaxed_positions_of_atoms_that_moved_over_0.15_angstrom": {"O5": [1.26, 1.77, 5.47], "O6": [6.74, 6.16, 4.86], "O7": [7.51, 10.82, 8.82], "O8": [3.49, 2.34, 3.99], "O9": [1.06, 11.77, 7.46], "O11": [8.64, 6.21, 2.99], "O13": [3.79, 6.24, 4.07], "O14": [11.86, 0.17, 3.32], "O15": [9.26, 11.54, 6.83], "O18": [10.54, 1.52, 8.36], "O19": [0.16, 0.97, 0.43], "O20": [1.79, 4.35, 4.88], "O21": [9.67, 8.69, 6.28], "O22": [5.54, 7.94, -0.23], "O23": [9.48, 10.39, 4.49], "O24": [7.74, 1.68, 8.46], "O25": [1.37, 6.87, 5.85], "O26": [10.64, 2.7, 3.45], "O27": [9.42, 2.2, 10.82], "O28": [6.26, 3.76, 8.05], "O29": [0.21, 8.35, -0.15], "O30": [11.96, 9.43, 4.97], "O31": [12.1, 7.34, 8.24], "O32": [8.1, 5.13, 6.83], "O34": [3.29, 11.03, 8.59], "O35": [7.67, 8.79, 4.1], "O37": [1.51, 5.27, 2.49], "O38": [11.47, 3.87, 1.12], "O39": [2.73, 9.34, 5.71], "O42": [5.11, 10.41, 6.89], "O43": [5.25, 8.39, 5.18], "O44": [8.94, 4.87, 0.5], "O45": [7.34, 7.66, 7.16], "O46": [4.95, 9.28, 2.72], "O49": [5.86, 3.82, 5.43], "O50": [3.79, 0.88, 6.37], "O51": [7.45, 5.76, 9.54], "O52": [8.67, 10.49, 0.2], "O53": [3.25, 1.77, 8.9], "O55": [4.86, 6.12, 9.26], "O56": [1.43, 10.14, 1.36], "O57": [2.63, 7.58, 10.43], "O58": [3.45, 5.27, 0.28], "O59": [2.92, 0.09, 11.25], "O60": [1.48, 7.81, 3.25], "O61": [7.21, 11.67, 4.85], "O62": [8.43, 2.38, 5.27], "O63": [9.47, 8.9, 9.39], "O64": [9.32, 0.56, 2.13], "O66": [3.05, 7.42, 7.73], "O67": [7.85, 7.35, 0.57], "O68": [11.17, 9.48, 2.58], "Te69": [6.2, 5.33, 6.56], "Te70": [9.35, 6.47, 1.35], "Te72": [7.77, 9.33, 9.93], "Te73": [1.57, 8.34, 6.98], "Te74": [10.33, 8.68, 4.32], "Te75": [4.14, 7.85, 9.34], "Te79": [4.39, 10.08, 5.19], "Te80": [1.65, 0.29, 9.54], "Te81": [2.27, 6.65, 0.67], "Te82": [6.3, 7.6, 3.73], "Te83": [6.18, 6.03, 10.92], "Te84": [2.82, 2.74, 5.68], "Te85": [0.48, 3.59, 3.05], "Te87": [1.02, 9.76, 3.39], "Te88": [6.72, 1.85, 5.54], "Te89": [11.18, 6.9, 9.78], "Te93": [4.47, 0.39, 8.05], "Te94": [8.07, 10.26, 5.83], "Te95": [7.86, 3.69, 9.01], "Te97": [11.97, 10.45, -0.15], "Te98": [9.19, 12.13, 8.64], "Te100": [4.43, 10.1, 1.16], "Te101": [11.27, 2.6, 10.81], "W102": [2.09, 6.2, 4.14]}}, {"charge": "0", "unpaired_electrons": 0, "carriers": "some trapped elsewhere in the film", "lowest_of_the_charges_tried_at_fermi_levels": "above 2.44 eV and below 3.22 eV", "formation_energy_in_r2scan_ev": -3.17, "bonds_of_the_added_W": "O at 1.70, O at 1.76, O at 1.88, O at 1.99, O at 2.04 Å", "shortest_new_or_shortened_unbridged_contacts_between_the_films_cations": ["Te73–Te74 at 3.14 Å"], "trapped_pairs": [{"what": "a pair of electrons", "mainly_on": [{"atom": "Te73", "share": 0.46, "from_the_added_atom_angstrom": 4.5, "bonds": "O at 1.95, O at 2.10, O at 2.24, Te at 3.14 Å"}]}], "other_minima": [{"uncorrected_energy_over_this_in_hse06_ev": 0.69, "unpaired_electrons": 0, "carriers": "on or beside the defect"}, {"uncorrected_energy_over_this_in_hse06_ev": 1.32, "unpaired_electrons": 0}], "unpaired_electrons_tried_in_either_method": [0, 2], "starts": {"HSE06": 3, "r²SCAN": 18}, "largest_force_ev_per_angstrom": 0.035, "relaxed_positions_of_atoms_that_moved_over_0.15_angstrom": {"O1": [1.91, 4.5, 9.14], "O3": [2.12, 2.73, 11.3], "O4": [10.93, 4.85, 8.75], "O5": [1.32, 1.34, 5.38], "O6": [6.26, 5.97, 4.62], "O7": [7.68, 10.83, 8.95], "O9": [1.13, 11.79, 7.54], "O11": [8.65, 6.26, 3.19], "O13": [3.79, 5.12, 5.58], "O14": [11.51, 0.27, 2.93], "O15": [9.54, 11.63, 6.88], "O16": [11.22, 5.09, 3.55], "O17": [0.86, 2.68, 7.69], "O18": [10.71, 1.67, 8.48], "O20": [1.66, 3.98, 4.84], "O22": [5.55, 8.05, -0.61], "O23": [9.32, 9.45, 4.23], "O24": [7.87, 1.69, 8.47], "O25": [1.7, 6.9, 4.92], "O26": [10.55, 2.68, 3.64], "O29": [0.24, 8.68, 0.1], "O30": [11.76, 10.49, 5.02], "O31": [11.85, 7.61, 8.49], "O34": [3.34, 10.95, 8.65], "O35": [6.61, 9.23, 4.24], "O36": [0.49, 5.93, 11.22], "O37": [1.7, 5.06, 2.6], "O38": [11.4, 3.98, 1.11], "O39": [2.52, 9.51, 5.94], "O41": [1.05, 10.56, 10.01], "O43": [4.54, 8.01, 5.05], "O45": [7.61, 7.79, 6.3], "O46": [4.47, 9.0, 2.37], "O47": [10.16, 6.29, 5.67], "O48": [10.87, 3.84, 6.14], "O50": [3.92, 0.63, 6.28], "O51": [7.37, 6.12, 9.43], "O53": [3.37, 1.63, 8.71], "O55": [4.52, 5.89, 9.23], "O56": [1.56, 10.64, 1.47], "O57": [2.59, 7.63, 10.54], "O58": [3.4, 5.38, 0.34], "O60": [3.92, 6.33, 3.13], "O63": [9.64, 9.04, 9.72], "O64": [8.99, 0.8, 2.39], "O66": [2.5, 7.14, 7.72], "O68": [12.0, 9.19, 2.85], "Te71": [9.95, 0.92, 3.99], "Te72": [7.86, 9.45, 10.18], "Te74": [11.07, 8.7, 4.9], "Te75": [3.86, 7.62, 9.1], "Te78": [7.49, 11.61, 1.61], "Te80": [1.82, 0.45, 9.51], "Te81": [2.21, 6.78, 0.78], "Te85": [0.49, 3.57, 3.01], "Te87": [1.02, 10.5, 3.54], "Te89": [11.02, 7.4, 10.11], "Te91": [3.23, 3.81, 10.22], "Te93": [4.54, 0.21, 8.03], "Te94": [7.92, 9.8, 5.49], "Te95": [7.87, 3.59, 8.96], "Te97": [12.03, 10.91, 0.01], "Te98": [9.39, 12.12, 8.62], "W102": [2.66, 5.62, 4.33]}}, {"charge": "−1", "unpaired_electrons": 1, "carriers": "some trapped elsewhere in the film", "lowest_of_the_charges_tried_at_fermi_levels": "above 3.22 eV", "formation_energy_in_r2scan_ev": -0.48, "correction_included_in_hse06_ev": 0.18, "bonds_of_the_added_W": "O at 1.70, O at 1.77, O at 1.87, O at 1.98, O at 2.03 Å", "shortest_new_or_shortened_unbridged_contacts_between_the_films_cations": ["Te73–Te74 at 3.12 Å"], "atoms_with_most_spin": [{"atom": "Te75", "spin": 0.59, "from_the_added_atom_angstrom": 5.1, "bonds": "O at 1.93, O at 2.02, O at 2.18, O at 2.42 Å"}], "trapped_pairs": [{"what": "a pair of electrons", "mainly_on": [{"atom": "Te73", "share": 0.45, "from_the_added_atom_angstrom": 4.6, "bonds": "O at 1.94, O at 2.13, O at 2.20, Te at 3.12 Å"}, {"atom": "Te74", "share": 0.11, "from_the_added_atom_angstrom": 4.6, "bonds": "O at 1.93, O at 1.99, O at 2.04, O at 2.29, Te at 3.12 Å"}]}], "other_minima": [{"uncorrected_energy_over_this_in_hse06_ev": 0.07, "unpaired_electrons": 1}], "unpaired_electrons_tried_in_either_method": [1, 3], "starts": {"HSE06": 2, "r²SCAN": 19}, "largest_force_ev_per_angstrom": 0.027, "relaxed_positions_of_atoms_that_moved_over_0.15_angstrom": {"O1": [1.9, 4.5, 9.14], "O3": [2.08, 2.73, 11.32], "O4": [10.93, 4.89, 8.78], "O5": [1.28, 1.32, 5.41], "O6": [6.26, 5.99, 4.64], "O7": [7.68, 10.81, 8.97], "O9": [1.08, 11.77, 7.57], "O11": [8.64, 6.26, 3.18], "O13": [3.79, 5.06, 5.61], "O14": [11.46, 0.27, 2.96], "O15": [9.54, 11.65, 6.92], "O17": [0.84, 2.67, 7.71], "O18": [10.69, 1.69, 8.52], "O20": [1.62, 3.94, 4.99], "O22": [5.81, 8.11, -0.98], "O23": [9.33, 9.49, 4.26], "O24": [7.83, 1.68, 8.52], "O25": [1.69, 6.85, 4.9], "O26": [10.49, 2.66, 3.7], "O29": [0.27, 8.67, 0.13], "O30": [11.76, 10.52, 5.05], "O31": [11.9, 7.61, 8.48], "O34": [3.33, 10.93, 8.65], "O35": [6.62, 9.21, 4.24], "O36": [0.54, 5.98, 11.16], "O37": [1.74, 4.89, 2.72], "O40": [6.12, 10.57, 0.42], "O41": [1.06, 10.56, 10.02], "O43": [4.51, 8.02, 5.02], "O44": [8.85, 4.98, 0.61], "O45": [7.61, 7.8, 6.31], "O46": [4.46, 8.95, 2.27], "O47": [10.15, 6.29, 5.68], "O50": [3.92, 0.55, 6.26], "O51": [7.33, 5.81, 9.43], "O52": [8.71, 10.66, 0.47], "O53": [3.36, 1.6, 8.67], "O55": [4.5, 5.87, 9.33], "O56": [1.55, 10.66, 1.49], "O57": [2.8, 7.74, 10.77], "O58": [3.34, 5.37, 0.41], "O59": [3.12, 0.28, 11.17], "O60": [3.92, 6.29, 3.17], "O63": [9.74, 9.12, 9.75], "O64": [8.93, 0.8, 2.44], "O66": [2.52, 7.12, 7.63], "O67": [7.75, 7.44, 0.67], "O68": [12.02, 9.21, 2.9], "Te71": [9.88, 0.89, 4.04], "Te72": [7.94, 9.43, 10.21], "Te73": [1.32, 8.63, 7.43], "Te74": [11.09, 8.71, 4.93], "Te75": [4.12, 7.66, 8.74], "Te77": [12.24, 4.76, 7.53], "Te78": [7.45, 11.58, 1.61], "Te80": [1.82, 0.45, 9.5], "Te81": [2.24, 6.91, 0.79], "Te83": [6.1, 6.18, 10.77], "Te85": [0.48, 3.47, 3.13], "Te87": [1.01, 10.55, 3.57], "Te89": [11.09, 7.37, 10.11], "Te91": [3.19, 3.87, 10.29], "Te93": [4.54, 0.18, 8.02], "Te94": [7.9, 9.8, 5.5], "Te95": [7.84, 3.64, 8.98], "Te97": [12.04, 10.89, 0.01], "Te98": [9.35, 12.14, 8.66], "W102": [2.65, 5.57, 4.34]}}]}